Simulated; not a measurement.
{"material": "amorphous Hf₅₅Y₃₉Al₆ oxide", "family": "amorphous high-κ oxides", "design": {"base": "Hf", "second": "Al", "second_percent": 6, "third": "Y", "third_percent": 39, "fourth": null, "fourth_percent": 0, "nitrogen": 0}, "nominal_atomic_percent": {"Al": 2.16, "Hf": 19.82, "O": 63.96, "Y": 14.05}, "method": "One cell of this glass, which learned potentials quenched from the melt and DFT then relaxed. One cell's values scatter about the glass's. Springs kept the hot anions from pairing. So fast a quench leaves more disorder than a real glass has, and the composition may really crystallise or unmix. VASP then calculated the cells in r²SCAN+rVV10 at one k-point, without spin. A cell counts as relaxed if no force is over 0.15 eV/Å. A learned potential proposes how the ions follow a strain or a field, and directions in which it slides are pinned. That can leave one cell's modulus a fifth too high. The moduli are Voigt's averages, an upper bound. Neighbours are counted within 1.32 times the cation's usual distance to its three nearest anions, and their means are over the cations. The mean bond length averages each kind of bond's median. The formation energy is from the elements' crystals and molecules, whose runs had their own cutoff and k-meshes, with no correction. The electrons' responses are plain r²SCAN's. The spectrum is of independent electrons on a finer mesh, with the empty bands raised by HSE06's shift. Tauc's line is fitted where α is 30,000 to 200,000 per cm, and no gap is given where it ends well below the cells' lowest transitions. The index is at 633 nm, from ε∞ in a finite field, with that spectrum's dispersion.", "check_against_measurements": {"summary": "Against measurements on dense films and bulk glasses of oxides and oxynitrides, this method's mean error, and its root-mean-square error in a change, were: density 1% low and 5% (45 cases); Young's modulus 18% low and 21% (29 cases); index 1% high and 3% (34 cases); dielectric constant κ 3% low and 37% (76 cases); Tauc gap 13% low and 23% (31 cases, and 1 with no value). Over amorphous materials of all sorts, they were 1% high and 2% for 50 bond lengths, and 1% high and 13% for 53 coordination numbers. No formation energy or thermal conductivity was compared.", "properties": {"density": {"bar": "met", "least_change_taken_as_resolved": "12%"}, "Young's modulus": {"bar": "missed, with an error in a change of 21% (23% among films), against a bar of 11% and 64% for predicting no change", "least_change_taken_as_resolved": "26%"}, "refractive index": {"bar": "missed, with an error in a change of 4.1% among films, against a bar of 3.5% and 19% for predicting no change", "least_change_taken_as_resolved": "7%"}, "dielectric constant κ": {"bar": "missed, with an error in a change of 37% (45% among films), against a bar of 15% and 90% for predicting no change", "least_change_taken_as_resolved": "57%"}, "Tauc gap": {"bar": "missed, with an error in a change of 23%, against a bar of 9% and 39% for predicting no change", "least_change_taken_as_resolved": "26%"}, "mean bond length": {"bar": "missed, with an error in a change of 2.7% among films, against a bar of 2% and 22% for predicting no change", "least_change_taken_as_resolved": "4%"}, "mean coordination number": {"bar": "missed, with an error in a change of 13% (15% among films), against a bar of 10% and 69% for predicting no change", "least_change_taken_as_resolved": "17%"}}}, "atoms_in_the_cell": {"Al": 3, "Hf": 19, "O": 62, "Y": 13}, "density_g_per_cm3": 7.478, "youngs_modulus_gpa": 121.955, "mean_coordination": 6.171, "mean_bond_length_angstrom": 2.174, "formation_energy_ev_per_atom": -3.744, "bulk_modulus_gpa": 99.256, "shear_modulus_gpa": 47.079, "failures": [], "structure_from_the_learned_potential": {"cubic_cell_side_angstrom": 10.778, "positions_angstrom": {"Al": [[2.947, 5.073, 9.515], [7.573, 4.721, 6.454], [4.402, 1.411, 5.875]], "Hf": [[2.906, 8.726, 2.621], [8.178, 5.418, 1.631], [5.265, 7.017, 0.897], [0.643, 0.081, 0.517], [0.36, 8.799, 8.735], [7.459, 1.494, 6.175], [7.718, 1.81, 0.341], [8.001, 6.54, 9.409], [8.522, 9.52, 6.669], [10.276, 1.387, 8.409], [10.59, 5.112, 8.056], [10.617, 2.328, 5.512], [6.327, 9.668, 8.948], [5.223, 5.715, 3.966], [5.285, 7.01, 7.069], [1.968, 10.634, 5.732], [3.425, 8.676, 9.455], [4.282, 3.518, 0.928], [8.424, 9.171, 0.696]], "O": [[3.685, 0.122, 6.852], [1.228, 1.314, 7.101], [6.564, 6.661, 2.524], [6.401, 4.505, 5.157], [1.508, 7.444, 1.902], [10.019, 7.113, 8.544], [6.46, 8.769, 1.209], [6.847, 5.699, 7.815], [3.622, 4.356, 3.884], [5.877, 1.676, 4.987], [7.15, 1.103, 2.237], [7.943, 8.548, 9.562], [3.847, 8.606, 0.682], [9.152, 2.213, 9.796], [8.712, 9.065, 2.735], [8.779, 2.297, 4.579], [4.2, 2.701, 7.099], [6.896, 0.296, 7.623], [2.365, 9.033, 4.553], [6.719, 5.765, 10.762], [9.368, 0.872, 6.599], [0.418, 0.647, 4.512], [8.389, 5.099, 3.538], [1.494, 5.45, 7.094], [9.216, 5.317, 6.393], [1.161, 4.874, 9.754], [2.235, 3.654, 1.476], [9.345, 0.205, 0.937], [5.356, 7.812, 9.471], [1.091, 3.453, 4.532], [5.676, 4.31, 2.227], [9.278, 5.006, 9.731], [3.837, 5.581, 0.236], [4.076, 1.73, 1.718], [0.258, 1.679, 1.834], [8.409, 3.405, 1.411], [1.854, 7.437, 9.414], [1.872, 10.107, 9.554], [4.516, 10.518, 9.582], [7.047, 10.748, 10.514], [7.336, 3.161, 7.271], [1.067, 6.314, 4.535], [8.872, 7.087, 0.636], [3.99, 6.887, 2.724], [3.798, 8.249, 7.458], [10.596, 9.003, 0.02], [7.76, 10.368, 5.003], [3.036, 1.432, 4.808], [9.499, 8.228, 5.702], [3.553, 3.303, 9.703], [2.042, 10.461, 1.862], [10.387, 3.196, 7.411], [3.955, 6.131, 5.689], [0.94, 1.617, 9.913], [6.848, 8.509, 7.262], [6.001, 2.728, 10.549], [4.711, 9.694, 3.061], [10.5, 5.225, 1.73], [4.148, 5.435, 8.225], [1.176, 9.179, 6.967], [6.06, 7.274, 5.125], [9.719, 10.176, 8.443]], "Y": [[7.008, 3.052, 3.41], [9.746, 6.44, 4.562], [2.161, 1.918, 2.902], [1.971, 5.446, 2.79], [0.295, 6.77, 0.274], [10.762, 3.424, 0.466], [2.96, 1.27, 8.697], [5.568, 3.771, 8.588], [6.626, 8.773, 3.609], [9.228, 0.363, 3.213], [2.866, 4.154, 5.895], [5.146, 10.675, 1.172], [2.142, 7.377, 6.087]]}}, "structure_relaxed_by_dft": {"cubic_cell_side_angstrom": 10.766, "positions_angstrom": {"Al": [[2.926, 5.094, 9.482], [7.571, 4.711, 6.436], [4.405, 1.396, 5.881]], "Hf": [[2.9, 8.712, 2.631], [8.126, 5.403, 1.624], [5.256, 7.022, 0.882], [0.644, 0.079, 0.52], [0.356, 8.784, 8.736], [7.466, 1.49, 6.157], [7.713, 1.797, 0.343], [7.991, 6.536, 9.385], [8.521, 9.513, 6.678], [10.273, 1.39, 8.403], [10.572, 5.1, 8.047], [10.609, 2.336, 5.511], [6.313, 9.661, 8.935], [5.223, 5.717, 3.947], [5.289, 7.002, 7.046], [1.965, 10.622, 5.728], [3.417, 8.676, 9.446], [4.271, 3.533, 0.915], [8.414, 9.155, 0.69]], "O": [[3.685, 0.105, 6.851], [1.232, 1.328, 7.093], [6.552, 6.669, 2.504], [6.382, 4.492, 5.156], [1.494, 7.434, 1.911], [10.005, 7.095, 8.542], [6.452, 8.774, 1.209], [6.85, 5.698, 7.787], [3.631, 4.342, 3.852], [5.872, 1.662, 4.983], [7.143, 1.076, 2.238], [7.941, 8.552, 9.534], [3.833, 8.605, 0.685], [9.146, 2.209, 9.794], [8.724, 9.037, 2.728], [8.771, 2.3, 4.575], [4.212, 2.69, 7.101], [6.916, 0.283, 7.611], [2.363, 9.01, 4.564], [6.694, 5.755, 10.725], [9.373, 0.864, 6.589], [0.431, 0.656, 4.507], [8.346, 5.1, 3.536], [1.524, 5.408, 7.122], [9.22, 5.303, 6.366], [1.139, 4.871, 9.752], [2.216, 3.648, 1.464], [9.328, 0.208, 0.922], [5.35, 7.815, 9.483], [1.1, 3.454, 4.523], [5.694, 4.329, 2.206], [9.251, 4.981, 9.702], [3.821, 5.589, 0.228], [4.08, 1.747, 1.725], [0.245, 1.664, 1.841], [8.382, 3.388, 1.421], [1.855, 7.416, 9.396], [1.858, 10.09, 9.554], [4.502, 10.518, 9.573], [7.031, 10.735, 10.496], [7.345, 3.154, 7.264], [1.064, 6.295, 4.557], [8.839, 7.07, 0.615], [3.981, 6.881, 2.714], [3.811, 8.245, 7.459], [10.578, 8.99, 0.027], [7.774, 10.354, 4.996], [3.035, 1.446, 4.824], [9.513, 8.213, 5.727], [3.54, 3.323, 9.685], [2.048, 10.45, 1.864], [10.365, 3.188, 7.409], [3.951, 6.13, 5.665], [0.946, 1.619, 9.911], [6.838, 8.488, 7.257], [5.989, 2.724, 10.543], [4.695, 9.681, 3.062], [10.461, 5.224, 1.739], [4.16, 5.449, 8.211], [1.187, 9.181, 6.979], [6.061, 7.274, 5.103], [9.72, 10.17, 8.442]], "Y": [[6.977, 3.029, 3.402], [9.727, 6.452, 4.527], [2.163, 1.915, 2.905], [1.948, 5.431, 2.8], [0.286, 6.76, 0.282], [10.745, 3.417, 0.474], [2.964, 1.283, 8.688], [5.574, 3.785, 8.585], [6.627, 8.788, 3.606], [9.24, 0.357, 3.209], [2.883, 4.132, 5.877], [5.126, 10.673, 1.173], [2.137, 7.357, 6.106]]}}, "run_times": ["melt and quench on the learned potential PET-MAD-S 1.6 (with VASP's single points, to correct its pressure), 6 runs (97 to 100 atoms): 6,175 to 10,870 s each on 4 vCPUs (AMD EPYC).", "r²SCAN+rVV10 relaxation in VASP, 6 runs (97 to 100 atoms): 474 to 1,760 s each on 16 vCPUs (AMD EPYC).", "r²SCAN response to a field in VASP, 4 runs (97 to 100 atoms): 872 to 2,201 s each on 16 vCPUs (AMD EPYC, Intel Xeon).", "r²SCAN+rVV10 force constants in VASP, 4 runs (97 to 100 atoms): 725 to 944 s each on 16 vCPUs (AMD EPYC, Intel Xeon).", "r²SCAN+rVV10 elastic constants in VASP, 6 runs (97 to 100 atoms): 699 to 2,012 s each on 16 vCPUs (AMD EPYC, Intel Xeon).", "HSE06 levels in VASP, 4 runs (97 to 100 atoms): 222 to 334 s each on 16 vCPUs (AMD EPYC, Intel Xeon).", "r²SCAN optical spectrum in VASP, 4 runs (97 to 100 atoms): 671 to 1,182 s each on 16 vCPUs (AMD EPYC, Intel Xeon)."]}